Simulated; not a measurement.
{"formula": "Fe4O4(AsO4)3", "space_group": "P-43m", "property": "altermagnetism and spin splitting", "method": {"name": "r²SCAN+U (U = 2.5 eV on Fe)", "program": "dft", "known_error": "Its classing of a given order agreed with a second analysis for all 137 antiferromagnets in our tests, so it is as sure as the calculated order and structure."}, "notes": ["The remaining notes are on the crystal's structure and ground state.", "In our tests on oxides, the gap in r²SCAN with a U missed measured ones by 0.5 eV on average, and was about as often too wide as too narrow.", "r²SCAN+U can choose the wrong magnetic order, or give one to a crystal that really has none."], "structure": {"cell": {"a": 7.781}, "sites": [["Fe", "4e", 0.3634, 0.3634, 0.3634], ["As", "3c", 0, 0.5, 0.5], ["O", "4e", 0.6137, 0.6137, 0.6137], ["O", "12i", 0.3736, 0.3736, 0.1232]], "relaxed_in": "r²SCAN+U (U = 2.5 eV on Fe)", "starting_structure": "a calculated one from the Alexandria database"}, "values": {"is_altermagnet": false, "largest_spin_moment_within_a_sphere_μB": 3.37}, "ground_state": {"method": "r²SCAN+U", "program": "dft", "energy_above_hull_meV_per_atom": 208, "magnetic_order": "antiferromagnetic"}, "notes_on_the_results": {"notes": ["In the calculated order, spins are parallel out to 3.01 Å, and opposed in all of the Fe–Fe pairs at 6.04 Å and in all at 7.78 Å. The real crystal's pattern can be another.", "It isn't an altermagnet, since a translation takes one spin's atoms to the other's, which makes the two spins' bands the same at every k-point. Of the orders that were searched, the best altermagnet lies 135 meV per Fe higher. That compares the best order of each sort on the structure and k-points of the search's rougher runs, and so leaves out what each gains by relaxing."]}}